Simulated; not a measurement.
{"formula": "YZrSb", "space_group": "I4/mmm", "property": "surface energy and work function", "of": {"face": "(1 0 1)", "terminations": ["Sb, with Zr at 0.55 Å beneath it as cut", "Y, with Zr at 0.73 Å beneath it as cut"]}, "method": {"name": "r²SCAN+rVV10 on a slab", "program": "dft", "known_error": "In our r²SCAN tests on four faces of Fe and Ni, work functions were 0.25 to 1.0 eV too low, and Fe's mean surface energy matched measurement; other magnets' are untested."}, "notes": ["Those differ slightly, which adds to the error of any difference between the runs, and can by itself fail a check.", "The slab was started in the crystal's magnetic order, and no other was tried at the face.", "The surface stress is rough: in our test on one face of a metal, it went from 0.8 to 1.9 N/m with the mesh and the thickness.", "The slab's two sides differ, so its energy and stress are their means, and any pair of numbers is in the order of the terminations.", "The slab is bare and stoichiometric. A learned potential (PET-OMat) chose its cut and starting positions, from which r²SCAN+rVV10 relaxed it, with its middle held. A reconstruction may have been missed, and no other thickness was tried.", "The values leave out spin–orbit coupling.", "The remaining notes are on the crystal's structure and ground state.", "A real form can lie above another if it is made at high pressure or temperature. DFT can also misrank two forms, as r²SCAN puts rutile above anatase, and hcp Co above bcc."], "caution": "The crystal's structure or ground state is in some doubt; see the notes after the results.", "values": {"mean_surface_energy_J_per_m2": 1.56, "work_function_eV": [4.27, 3.43], "mean_tensile_surface_stress_averaged_over_directions_N_per_m": 1.5, "outer_atoms_move_out_from_slab_middle_A": [{"Sb": -0.02}, {"Y": -0.09}]}, "structure": {"cell": {"a": 4.261, "c": 16.618}, "sites": [["Y", "4e", 0, 0, 0.177], ["Zr", "4c", 0, 0.5, 0], ["Sb", "4e", 0, 0, 0.3676]], "relaxed_in": "r²SCAN+rVV10", "starting_structure": "a calculated one from the Materials Project", "slab": {"atoms": 18, "thickness_A": 12.4, "surface_cell": {"a": 4.26, "b": 8.84, "gamma": 103.9}}}, "ground_state": {"method": "r²SCAN+rVV10", "program": "dft", "energy_above_hull_meV_per_atom": 14, "magnetic_order": "ferromagnetic", "kind_of_order_is_decided_in_this_method": false}, "notes_on_the_results": {"notes": ["The cut breaks 13.7 Y–Sb (3.10 to 3.17 Å), 5.5 Y–Y (3.87 Å), 5.5 Y–Zr (3.63 Å), 5.5 Zr–Sb (3.06 Å) and 5.5 Zr–Zr (3.01 Å) bonds per nm², for the two new faces together.", "Another cut of this face gives 1.61 J/m², as the mean of its two sides.", "Another cut of this face gives 1.66 J/m².", "The remaining notes are on the crystal's structure and ground state.", "The crystal lies 14 meV per atom above another structure of this formula, one from OQMD in space group P4/nmm.", "The magnetic order is undecided, since the lowest states are too close to rank with confidence. DFT often gives a metal weak moments that the real one lacks, so this one's may not be real."]}, "run_times": {"this_property": ["The learned potential PET-OMat, first guess at the structure, which DFT may not use (6 atoms): 8 s on 4 vCPUs (AMD EPYC).", "The learned potential PET-OMat, screening and relaxations of candidate slabs, 3 runs (at most 96 atoms): from 32 s (1 face) to 1.9 min (12 faces) on 16 vCPUs (AMD EPYC), summing to 3.4 min.", "r²SCAN+rVV10 relaxation in a fixed cell, 3 runs (spin-polarised, cell with vacuum): from 31 s (12 atoms, 81 k-points, 4 steps) to 2.4 min (24 atoms, 36 k-points, 5 steps) on 16 vCPUs (AMD EPYC), summing to 3.5 min.", "r²SCAN+rVV10 single point, 11 runs (spin-polarised): from 39 s (12 atoms, 169 k-points, cell with vacuum) to 8.8 min (48 atoms, 36 k-points, cell with vacuum) on 16 vCPUs, summing to 37 min.", "r²SCAN+rVV10 single point (6 atoms, 1,352 k-points): 38 s on 4 vCPUs (AMD EPYC).", "r²SCAN+rVV10 relaxation in a fixed cell, 2 runs (spin-polarised, cell with vacuum): 15 min (18 atoms, 45 k-points, 7 steps) and 41 min (48 atoms, 18 k-points, 5 steps) on 16 vCPUs (AMD EPYC).", "r²SCAN+rVV10 relaxation in a fixed cell, 2 runs (36 atoms, 27 k-points, spin-polarised, cell with vacuum): 65 min (6 steps) and 1.8 h (7 steps) on 32 vCPUs (AMD EPYC).", "r²SCAN+rVV10 relaxation in a fixed cell, with its SCF unconverged, 2 runs (36 atoms, 27 k-points, spin-polarised, cell with vacuum): 18 min and 51 min (1 step) on 16 vCPUs (AMD EPYC).", "Together these used 137 vCPU-hours.", "These runs were for 6 cuts of its faces together."]}}